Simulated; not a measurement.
{"formula": "Sr2Pt3InGe4", "space_group": "P-4m2", "property": "Bader charges", "method": {"name": "r²SCAN, with Bader's analysis of the density", "program": "our DFT code", "known_error": "In our tests on over 100 crystals, our DFT code's and VASP's mean charges of an element differed by 0.01 e in the median, and by about 0.3 e at most, in perchlorates, where our DFT code's match a calculation with all the electrons."}, "notes": ["Sites are numbered by element in the order of the structure's list, and are given only where an element's atoms differ by 0.05 e or more.", "A Bader charge is not an oxidation state: in a salt it's usually smaller, and in an alloy it also counts how the atoms share the space.", "Our own script averages the atoms' charges, and gives any maximum of the density on a bond between two like atoms of a non-metal or metalloid to those atoms.", "Electrons between the atoms, as in an electride, count as an atom's unless the density has a maximum there.", "The values leave out spin–orbit coupling."], "values": {"mean_charges_e": {"Sr": 1.41, "Pt": -1.16, "In": 0.4, "Ge": 0.07}, "charges_of_unlike_sites_e": {"Pt1": -1.04, "Pt2": -1.22, "Ge1": 0.36, "Ge2": 0.34, "Ge3": -0.22}, "mean_basin_volumes_Å3": {"Sr": 18.1, "Pt": 25.3, "In": 20.1, "Ge": 18.4}}, "structure": {"cell": {"a": 4.401, "c": 10.608}, "sites": [["Sr", "2g", 0, 0.5, 0.2586], ["Pt", "1a", 0, 0, 0], ["Pt", "2g", 0, 0.5, 0.6156], ["In", "1b", 0.5, 0.5, 0], ["Ge", "1c", 0.5, 0.5, 0.5], ["Ge", "1d", 0, 0, 0.5], ["Ge", "2g", 0, 0.5, 0.8508]], "relaxed_in": "r²SCAN", "starting_structure": "a calculated one from the Alexandria database"}, "ground_state": {"method": "r²SCAN", "program": "our DFT code", "energy_above_hull_meV_per_atom": 36, "magnetic_order": "none"}, "run_times": {"this_property": ["Our DFT code, r²SCAN single point with Bader charges (10 atoms, 432 k-points): 38 s on 4 vCPUs (AMD EPYC)."]}}